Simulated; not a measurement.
{"material": "amorphous Be₀.₈Si₀.₂O₁.₂ on Si", "family": "amorphous insulators on silicon, germanium and other cubic channels", "design": {"channel": "Si", "host": "Be", "guest": "Si", "share": 0.2, "nitrogen": 0}, "what": "one periodic stack of amorphous Be₀.₈Si₀.₂O₁.₂ and Si(001), with two interfaces", "formula": "Be56O100Si102", "method": "A stack is periodic, with two abrupt interfaces on Si(001), and has no native oxide, interlayer, hydrogen or fixed charge. The insulator has just enough extra anions to take the electrons of the faces' cut bonds. The insulator was melted and quenched between the faces by the learned potential PET-MAD, with every mass set to 25 u, under restraints that keep the channel whole, its back bonds free of anions, the anions apart and the film unpolarised. Then r²SCAN relaxed it for up to about eight steps at one k-point, with the channel's inner planes held, and lined up the two sides by the potentials at their atoms. The insulator's edges are medians over 6 cells of the glass alone, which PET-MAD quenched and r²SCAN relaxed. They are from PBE0 with 1/ε∞ of exact exchange, in one snapshot of PET-MAD's zero-point and 300 K vibrations. The channel's edges are HSE06's at r²SCAN's lattice, with the valence edge raised as spin–orbit coupling raises r²SCAN's. The code is our DFT code, but for the channel's lattice and spin–orbit shift and the glass's ε∞, which are VASP's.", "check_against_measurements": {"summary": "This method failed its check, against internal photoemission from one group on 12 channels and photoemission from seven groups on silicon. Between channels, a change in the insulator's conduction edge over the channel's valence edge was 0.68 eV off (root mean square), where 0.5 was allowed and predicting no change gives 0.70. A change of insulator was 0.69 eV off for electrons, against 0.64, and 0.87 for holes, against 0.92. Without silica, both were about twice as far off as predicting no change. Against internal photoemission, the conduction edges of insulators other than silica lay 0.5 eV too low on silicon, on average, and 0.5 eV too high on germanium. Barriers for holes were 0.7 eV too high on average, and Al₂O₃'s and HfO₂'s on silicon 0.9 to 2.3 eV too high. Nine of the alloy channels weren't compared, SiGe among them. The channel's gap, which the barrier for electrons subtracts, is unchecked, as are the density, the permittivity and the bonds.", "properties": {}}, "caveats": ["The potential feels no long-range field, and it sets where the ions near the interface end up, and so the interface's dipole. Melting eight pairs again in r²SCAN moved their mean barriers by up to 0.7 eV, and the standard errors leave that out.", "A stack has a gap if r²SCAN gives it over 0.3 eV at its one k-point. The others are averaged in, and the mean is unsound if they are the majority.", "By our own rule, a cell is partly crystallised if its cations' strongest Bragg peak is over half a perfect crystal's. Glassy ones have 0.15 to 0.4 of it, and some lie between.", "The hybrid's gaps of these glasses can miss those of real films by about 2 eV either way. Silica's is 9.9 eV against a measured 8.9 (Afanas'ev and Stesmans, 2000)."], "this_stack": {"electron_barrier_ev": 1.522, "hole_barrier_ev": 5.715, "r2scan_gap_at_one_k_point_ev": 1.163}, "mean_of_all_stacks": {"electron_barrier_ev": 2.344, "hole_barrier_ev": 4.894, "percent_with_a_gap": 80.0}, "partly_crystallised": false, "strongest_bragg_peak_of_the_cations": 0.137, "mean_atom_of_the_channel_faces": {"bonds_to_insulator_anions": 2.0, "bonds_to_insulator_cations": 0.062, "bonds_along_the_face": 0.0, "share_with_under_four_bonds": 0.0}, "largest_force_left_ev_angstrom": 0.359, "quench_ps": 14.7, "structure_from_learned_potential": {"lattice_angstrom": [[10.88, 0.0, 0.0], [0.0, 10.88, 0.0], [0.0, 0.0, 31.664]], "sites_fractional": [["Si", 0.9851, 0.9886, 0.4315], ["Si", 0.2748, 0.2865, 0.431], ["Si", 0.0188, 0.5326, 0.4269], ["Si", 0.2285, 0.7298, 0.4247], ["Si", 0.5147, 0.0366, 0.4303], ["Si", 0.7314, 0.2315, 0.4335], ["Si", 0.4825, 0.4946, 0.4332], ["Si", 0.7734, 0.786, 0.4303], ["Si", 0.1262, 0.3824, 0.3874], ["Si", 0.3763, 0.141, 0.3866], ["Si", 0.1234, 0.8813, 0.3864], ["Si", 0.3764, 0.624, 0.3853], ["Si", 0.6259, 0.3797, 0.3908], ["Si", 0.8731, 0.1273, 0.3885], ["Si", 0.6226, 0.8854, 0.389], ["Si", 0.873, 0.6373, 0.3863], ["Si", 0.0006, 0.2519, 0.3455], ["Si", 0.2536, 0.0053, 0.3449], ["Si", 0.0019, 0.7547, 0.3428], ["Si", 0.2508, 0.5011, 0.3426], ["Si", 0.5059, 0.2575, 0.3438], ["Si", 0.7508, 0.0028, 0.3441], ["Si", 0.5027, 0.754, 0.345], ["Si", 0.7503, 0.502, 0.3457], ["Si", 0.125, 0.125, 0.3006], ["Si", 0.375, 0.375, 0.3006], ["Si", 0.125, 0.625, 0.3006], ["Si", 0.375, 0.875, 0.3006], ["Si", 0.625, 0.125, 0.3006], ["Si", 0.875, 0.375, 0.3006], ["Si", 0.625, 0.625, 0.3006], ["Si", 0.875, 0.875, 0.3006], ["Si", 0.0, 0.0, 0.2577], ["Si", 0.25, 0.25, 0.2577], ["Si", 0.0, 0.5, 0.2577], ["Si", 0.25, 0.75, 0.2577], ["Si", 0.5, 0.0, 0.2577], ["Si", 0.75, 0.25, 0.2577], ["Si", 0.5, 0.5, 0.2577], ["Si", 0.75, 0.75, 0.2577], ["Si", 0.125, 0.375, 0.2147], ["Si", 0.375, 0.125, 0.2147], ["Si", 0.125, 0.875, 0.2147], ["Si", 0.375, 0.625, 0.2147], ["Si", 0.625, 0.375, 0.2147], ["Si", 0.875, 0.125, 0.2147], ["Si", 0.625, 0.875, 0.2147], ["Si", 0.875, 0.625, 0.2147], ["Si", 0.0, 0.25, 0.1718], ["Si", 0.25, 0.0, 0.1718], ["Si", 0.0, 0.75, 0.1718], ["Si", 0.25, 0.5, 0.1718], ["Si", 0.5, 0.25, 0.1718], ["Si", 0.75, 0.0, 0.1718], ["Si", 0.5, 0.75, 0.1718], ["Si", 0.75, 0.5, 0.1718], ["Si", 0.125, 0.125, 0.1288], ["Si", 0.375, 0.375, 0.1288], ["Si", 0.125, 0.625, 0.1288], ["Si", 0.375, 0.875, 0.1288], ["Si", 0.625, 0.125, 0.1288], ["Si", 0.875, 0.375, 0.1288], ["Si", 0.625, 0.625, 0.1288], ["Si", 0.875, 0.875, 0.1288], ["Si", 0.0002, 0.9964, 0.0857], ["Si", 0.2546, 0.2484, 0.0872], ["Si", 0.0017, 0.4985, 0.0847], ["Si", 0.2507, 0.7479, 0.0854], ["Si", 0.5038, 0.9987, 0.0848], ["Si", 0.7527, 0.2458, 0.0846], ["Si", 0.5014, 0.4977, 0.0874], ["Si", 0.7522, 0.7487, 0.0844], ["Si", 0.1322, 0.3721, 0.0442], ["Si", 0.3821, 0.1284, 0.0436], ["Si", 0.1258, 0.8711, 0.0423], ["Si", 0.3769, 0.6197, 0.0443], ["Si", 0.6228, 0.3715, 0.0445], ["Si", 0.8756, 0.1173, 0.0408], ["Si", 0.6283, 0.8766, 0.0401], ["Si", 0.8767, 0.62, 0.0406], ["Si", 0.0306, 0.2221, 0.0042], ["Si", 0.2394, 0.0188, 0.0039], ["Si", 0.9846, 0.7626, 0.9978], ["Si", 0.2777, 0.4736, 0.0007], ["Si", 0.4877, 0.2678, 0.9979], ["Si", 0.7764, 0.9711, 0.9944], ["Si", 0.517, 0.728, 0.0022], ["Si", 0.7224, 0.5139, 0.0018], ["Si", 0.8794, 0.1621, 0.6164], ["Be", 0.0534, 0.913, 0.6256], ["O", 0.4009, 0.1679, 0.7255], ["Be", 0.1973, 0.2944, 0.7956], ["O", 0.8182, 0.8273, 0.7236], ["Be", 0.3448, 0.3742, 0.7625], ["O", 0.0016, 0.8989, 0.6714], ["Be", 0.5096, 0.7169, 0.9139], ["O", 0.5445, 0.2235, 0.9537], ["Be", 0.9086, 0.2221, 0.6982], ["Be", 0.1376, 0.1304, 0.4939], ["O", 0.7404, 0.457, 0.9557], ["Be", 0.2508, 0.9732, 0.6607], ["Si", 0.5665, 0.5182, 0.7409], ["Be", 0.7494, 0.9449, 0.7336], ["O", 0.5508, 0.5794, 0.9061], ["Be", 0.5982, 0.9013, 0.8509], ["O", 0.4489, 0.2138, 0.8757], ["Be", 0.6598, 0.4661, 0.8212], ["Be", 0.5759, 0.8054, 0.5542], ["O", 0.0259, 0.4808, 0.717], ["Be", 0.7874, 0.7513, 0.522], ["O", 0.5921, 0.4044, 0.6293], ["O", 0.8244, 0.8699, 0.5515], ["O", 0.2471, 0.8945, 0.786], ["Be", 0.8246, 0.1423, 0.7777], ["O", 0.2463, 0.7763, 0.9144], ["O", 0.5668, 0.7884, 0.8782], ["O", 0.9801, 0.2777, 0.9612], ["Be", 0.5204, 0.9809, 0.7067], ["Be", 0.6546, 0.6727, 0.872], ["O", 0.4053, 0.071, 0.581], ["O", 0.9255, 0.663, 0.6719], ["O", 0.9097, 0.3011, 0.6068], ["Be", 0.1611, 0.768, 0.7737], ["Be", 0.33, 0.8403, 0.9449], ["Be", 0.8784, 0.3798, 0.4954], ["O", 0.1574, 0.6731, 0.6591], ["Be", 0.3744, 0.1392, 0.6766], ["O", 0.5339, 0.4234, 0.8402], ["O", 0.456, 0.768, 0.9558], ["O", 0.6031, 0.5525, 0.6927], ["Be", 0.4789, 0.4832, 0.8806], ["Be", 0.4958, 0.2704, 0.7236], ["O", 0.9432, 0.5805, 0.841], ["O", 0.7858, 0.0899, 0.588], ["Be", 0.6243, 0.7003, 0.7954], ["O", 0.1343, 0.1191, 0.9901], ["O", 0.0389, 0.7067, 0.9538], ["O", 0.1848, 0.2463, 0.6151], ["O", 0.5165, 0.6174, 0.6011], ["O", 0.7184, 0.7416, 0.4759], ["O", 0.9012, 0.4367, 0.5396], ["O", 0.4066, 0.8331, 0.6024], ["O", 0.1416, 0.5759, 0.8853], ["Be", 0.2428, 0.5018, 0.9115], ["Si", 0.1223, 0.3792, 0.7047], ["Be", 0.813, 0.5564, 0.8595], ["Be", 0.312, 0.2896, 0.8944], ["Be", 0.0927, 0.8836, 0.7073], ["O", 0.5069, 0.9986, 0.8292], ["Be", 0.2798, 0.8754, 0.5837], ["Be", 0.7104, 0.1507, 0.6967], ["O", 0.3792, 0.3684, 0.9873], ["O", 0.6661, 0.6945, 0.5467], ["O", 0.6063, 0.9219, 0.5855], ["Be", 0.5702, 0.2138, 0.9081], ["Si", 0.9842, 0.7216, 0.8323], ["O", 0.7252, 0.1889, 0.8925], ["Be", 0.1192, 0.1576, 0.5841], ["O", 0.7466, 0.5795, 0.6202], ["O", 0.953, 0.4884, 0.4708], ["Be", 0.086, 0.3212, 0.8616], ["Be", 0.0389, 0.2571, 0.9201], ["O", 0.1259, 0.6308, 0.4418], ["O", 0.4337, 0.9877, 0.4717], ["O", 0.8024, 0.4383, 0.6877], ["Be", 0.482, 0.4832, 0.6062], ["O", 0.6869, 0.6121, 0.8271], ["O", 0.0222, 0.0934, 0.6175], ["O", 0.1115, 0.6799, 0.8092], ["O", 0.1862, 0.1359, 0.7774], ["O", 0.2303, 0.532, 0.9576], ["O", 0.4594, 0.9134, 0.7438], ["O", 0.2277, 0.1053, 0.6811], ["O", 0.8177, 0.2317, 0.7363], ["Be", 0.2576, 0.1631, 0.7354], ["Be", 0.6902, 0.5539, 0.926], ["O", 0.609, 0.2575, 0.6942], ["Be", 0.2968, 0.0586, 0.55], ["Si", 0.691, 0.4953, 0.6564], ["Si", 0.3787, 0.8687, 0.4961], ["O", 0.4517, 0.0077, 0.6592], ["Be", 0.1175, 0.1713, 0.654], ["O", 0.9307, 0.0322, 0.8997], ["Be", 0.5937, 0.6798, 0.4956], ["Si", 0.7846, 0.0411, 0.9004], ["O", 0.7654, 0.4149, 0.8536], ["O", 0.6235, 0.13, 0.4475], ["O", 0.6554, 0.0222, 0.7091], ["Be", 0.6546, 0.6259, 0.5884], ["Si", 0.4767, 0.9696, 0.6079], ["O", 0.4952, 0.7929, 0.5144], ["Be", 0.3307, 0.854, 0.7489], ["O", 0.6271, 0.6311, 0.9893], ["O", 0.8817, 0.8668, 0.9857], ["Si", 0.2647, 0.7201, 0.6905], ["O", 0.1731, 0.1216, 0.5428], ["O", 0.8813, 0.884, 0.4437], ["O", 0.0486, 0.8303, 0.7478], ["O", 0.3514, 0.4266, 0.8919], ["O", 0.5325, 0.6378, 0.7661], ["Be", 0.7583, 0.364, 0.7317], ["O", 0.1706, 0.2746, 0.8983], ["O", 0.0615, 0.9876, 0.8297], ["O", 0.2143, 0.2242, 0.4711], ["O", 0.8304, 0.1521, 0.6659], ["O", 0.7707, 0.6347, 0.8981], ["Be", 0.541, 0.2962, 0.6534], ["O", 0.5359, 0.5697, 0.4728], ["O", 0.6408, 0.8439, 0.7994], ["O", 0.014, 0.7804, 0.602], ["O", 0.3927, 0.6914, 0.6697], ["O", 0.918, 0.6848, 0.5277], ["O", 0.0452, 0.254, 0.6891], ["O", 0.0241, 0.793, 0.8774], ["Be", 0.0105, 0.9516, 0.8715], ["Be", 0.0909, 0.5355, 0.8358], ["Be", 0.4416, 0.3205, 0.8382], ["O", 0.222, 0.4141, 0.6687], ["O", 0.7274, 0.0083, 0.9465], ["O", 0.8148, 0.0004, 0.7736], ["O", 0.7334, 0.9596, 0.8607], ["Be", 0.906, 0.7985, 0.6882], ["Be", 0.9135, 0.8508, 0.7615], ["Si", 0.2899, 0.3437, 0.6297], ["Be", 0.7736, 0.9106, 0.8133], ["O", 0.2915, 0.915, 0.5358], ["O", 0.2944, 0.7844, 0.4672], ["Be", 0.415, 0.0835, 0.8509], ["O", 0.6793, 0.4384, 0.7641], ["O", 0.2142, 0.3337, 0.7432], ["O", 0.379, 0.3889, 0.4458], ["O", 0.048, 0.0436, 0.4728], ["Si", 0.8195, 0.2786, 0.8606], ["Si", 0.195, 0.0172, 0.8115], ["Be", 0.933, 0.7837, 0.561], ["O", 0.4589, 0.4077, 0.737], ["O", 0.8837, 0.8058, 0.8088], ["Si", 0.1181, 0.7091, 0.9105], ["O", 0.2682, 0.7075, 0.7417], ["Si", 0.0288, 0.6551, 0.6327], ["Be", 0.7478, 0.9656, 0.5738], ["O", 0.4046, 0.2577, 0.6493], ["O", 0.3098, 0.9628, 0.9643], ["O", 0.3408, 0.3141, 0.8051], ["O", 0.9571, 0.291, 0.8802], ["Be", 0.9355, 0.4252, 0.5864], ["Be", 0.9183, 0.53, 0.6923], ["Be", 0.5249, 0.9269, 0.7877], ["O", 0.1174, 0.3923, 0.8224], ["O", 0.2813, 0.0624, 0.8488], ["Be", 0.4382, 0.7071, 0.626], ["O", 0.8001, 0.2861, 0.4742], ["O", 0.3554, 0.4345, 0.5982], ["O", 0.0126, 0.5277, 0.6097], ["Be", 0.9396, 0.5542, 0.5161], ["O", 0.1971, 0.9337, 0.6171], ["O", 0.2385, 0.8753, 0.696], ["O", 0.825, 0.2052, 0.8181]]}, "structure_after_r2scan": {"lattice_angstrom": [[10.88, 0.0, 0.0], [0.0, 10.88, 0.0], [0.0, 0.0, 31.664]], "sites_fractional": [["Si", 0.9823, 0.9859, 0.4308], ["Si", 0.2744, 0.282, 0.4298], ["Si", 0.0178, 0.5296, 0.4259], ["Si", 0.2251, 0.7259, 0.4232], ["Si", 0.5156, 0.0347, 0.4283], ["Si", 0.7293, 0.2293, 0.4321], ["Si", 0.4788, 0.4892, 0.4312], ["Si", 0.7725, 0.7846, 0.4286], ["Si", 0.1246, 0.379, 0.3873], ["Si", 0.3754, 0.1382, 0.3858], ["Si", 0.122, 0.8802, 0.3865], ["Si", 0.3736, 0.6212, 0.3846], ["Si", 0.6244, 0.3776, 0.3903], ["Si", 0.872, 0.1257, 0.3883], ["Si", 0.621, 0.8827, 0.3881], ["Si", 0.8715, 0.6344, 0.3861], ["Si", 0.9992, 0.25, 0.345], ["Si", 0.2523, 0.0033, 0.3444], ["Si", 0.0009, 0.7533, 0.3427], ["Si", 0.2483, 0.4985, 0.3422], ["Si", 0.505, 0.2558, 0.3432], ["Si", 0.7503, 0.0017, 0.3436], ["Si", 0.5004, 0.7515, 0.3443], ["Si", 0.7488, 0.5001, 0.3451], ["Si", 0.125, 0.125, 0.3006], ["Si", 0.375, 0.375, 0.3006], ["Si", 0.125, 0.625, 0.3006], ["Si", 0.375, 0.875, 0.3006], ["Si", 0.625, 0.125, 0.3006], ["Si", 0.875, 0.375, 0.3006], ["Si", 0.625, 0.625, 0.3006], ["Si", 0.875, 0.875, 0.3006], ["Si", 0.0, 0.0, 0.2577], ["Si", 0.25, 0.25, 0.2577], ["Si", 0.0, 0.5, 0.2577], ["Si", 0.25, 0.75, 0.2577], ["Si", 0.5, 0.0, 0.2577], ["Si", 0.75, 0.25, 0.2577], ["Si", 0.5, 0.5, 0.2577], ["Si", 0.75, 0.75, 0.2577], ["Si", 0.125, 0.375, 0.2147], ["Si", 0.375, 0.125, 0.2147], ["Si", 0.125, 0.875, 0.2147], ["Si", 0.375, 0.625, 0.2147], ["Si", 0.625, 0.375, 0.2147], ["Si", 0.875, 0.125, 0.2147], ["Si", 0.625, 0.875, 0.2147], ["Si", 0.875, 0.625, 0.2147], ["Si", 0.0, 0.25, 0.1718], ["Si", 0.25, 0.0, 0.1718], ["Si", 0.0, 0.75, 0.1718], ["Si", 0.25, 0.5, 0.1718], ["Si", 0.5, 0.25, 0.1718], ["Si", 0.75, 0.0, 0.1718], ["Si", 0.5, 0.75, 0.1718], ["Si", 0.75, 0.5, 0.1718], ["Si", 0.125, 0.125, 0.1288], ["Si", 0.375, 0.375, 0.1288], ["Si", 0.125, 0.625, 0.1288], ["Si", 0.375, 0.875, 0.1288], ["Si", 0.625, 0.125, 0.1288], ["Si", 0.875, 0.375, 0.1288], ["Si", 0.625, 0.625, 0.1288], ["Si", 0.875, 0.875, 0.1288], ["Si", 0.999, 0.997, 0.0859], ["Si", 0.253, 0.2496, 0.0873], ["Si", 0.0005, 0.4998, 0.085], ["Si", 0.2506, 0.7484, 0.0853], ["Si", 0.5029, 0.9989, 0.0852], ["Si", 0.7512, 0.2465, 0.0849], ["Si", 0.501, 0.4979, 0.0873], ["Si", 0.7524, 0.748, 0.0844], ["Si", 0.1284, 0.3728, 0.0443], ["Si", 0.3791, 0.127, 0.0441], ["Si", 0.1254, 0.8729, 0.0425], ["Si", 0.3757, 0.6189, 0.0437], ["Si", 0.6204, 0.3702, 0.0439], ["Si", 0.8724, 0.1175, 0.0411], ["Si", 0.6271, 0.8757, 0.0404], ["Si", 0.8767, 0.6203, 0.0396], ["Si", 0.0254, 0.2237, 0.0048], ["Si", 0.2344, 0.0231, 0.004], ["Si", 0.9846, 0.767, 0.9985], ["Si", 0.2744, 0.4722, 0.0014], ["Si", 0.4814, 0.2663, 0.9989], ["Si", 0.7749, 0.9698, 0.9954], ["Si", 0.517, 0.7277, 0.0026], ["Si", 0.7227, 0.511, 0.0017], ["Si", 0.8658, 0.1615, 0.618], ["Be", 0.0428, 0.8776, 0.6242], ["O", 0.3928, 0.1553, 0.7185], ["Be", 0.198, 0.3599, 0.7991], ["O", 0.8129, 0.8257, 0.725], ["Be", 0.3437, 0.355, 0.7595], ["O", 0.9903, 0.8899, 0.6693], ["Be", 0.4846, 0.7209, 0.9137], ["O", 0.5335, 0.2188, 0.954], ["Be", 0.9093, 0.2157, 0.7007], ["Be", 0.1347, 0.1269, 0.4922], ["O", 0.7333, 0.4603, 0.9541], ["Be", 0.2218, 0.9624, 0.6536], ["Si", 0.5609, 0.5068, 0.7402], ["Be", 0.7408, 0.941, 0.7358], ["O", 0.5283, 0.5848, 0.9082], ["Be", 0.5813, 0.9031, 0.8526], ["O", 0.4319, 0.2077, 0.8764], ["Be", 0.6517, 0.4704, 0.8281], ["Be", 0.574, 0.7945, 0.5513], ["O", 0.0188, 0.4777, 0.716], ["Be", 0.7833, 0.7429, 0.5194], ["O", 0.5859, 0.405, 0.6274], ["O", 0.8205, 0.861, 0.5521], ["O", 0.2427, 0.8673, 0.7911], ["Be", 0.8181, 0.1465, 0.7792], ["O", 0.2534, 0.7826, 0.9127], ["O", 0.5445, 0.7895, 0.8774], ["O", 0.9703, 0.2763, 0.9615], ["Be", 0.5094, 0.9713, 0.7057], ["Be", 0.6355, 0.674, 0.8733], ["O", 0.398, 0.0661, 0.5801], ["O", 0.917, 0.6565, 0.673], ["O", 0.8615, 0.3042, 0.609], ["Be", 0.1476, 0.7585, 0.7735], ["Be", 0.3284, 0.8488, 0.9461], ["Be", 0.8769, 0.3736, 0.494], ["O", 0.1491, 0.6586, 0.6581], ["Be", 0.3738, 0.1284, 0.6677], ["O", 0.5303, 0.4164, 0.8459], ["O", 0.451, 0.7753, 0.9575], ["O", 0.5956, 0.5457, 0.6921], ["Be", 0.4699, 0.4799, 0.8845], ["Be", 0.4909, 0.2558, 0.7166], ["O", 0.9315, 0.5887, 0.8509], ["O", 0.7733, 0.0748, 0.5937], ["Be", 0.6059, 0.6958, 0.795], ["O", 0.1305, 0.1237, 0.9893], ["O", 0.0441, 0.7172, 0.9538], ["O", 0.1777, 0.2587, 0.6123], ["O", 0.5153, 0.623, 0.6016], ["O", 0.7144, 0.7386, 0.4744], ["O", 0.9011, 0.4286, 0.5393], ["O", 0.389, 0.8312, 0.6018], ["O", 0.1429, 0.5863, 0.8861], ["Be", 0.2369, 0.5031, 0.9121], ["Si", 0.1191, 0.3771, 0.7065], ["Be", 0.8106, 0.5535, 0.8732], ["Be", 0.3009, 0.2819, 0.8974], ["Be", 0.0817, 0.8847, 0.7067], ["O", 0.4933, 0.9973, 0.8288], ["Be", 0.2668, 0.8714, 0.5787], ["Be", 0.6965, 0.1306, 0.6894], ["O", 0.374, 0.3665, 0.9864], ["O", 0.6647, 0.6851, 0.5452], ["O", 0.5978, 0.909, 0.5835], ["Be", 0.5567, 0.2082, 0.9087], ["Si", 0.9708, 0.7246, 0.8352], ["O", 0.7136, 0.1864, 0.8936], ["Be", 0.1138, 0.1666, 0.5814], ["O", 0.743, 0.5761, 0.6204], ["O", 0.9541, 0.4803, 0.4703], ["Be", 0.0755, 0.3171, 0.863], ["Be", 0.028, 0.2505, 0.9208], ["O", 0.1227, 0.6287, 0.4421], ["O", 0.4366, 0.984, 0.4704], ["O", 0.795, 0.4341, 0.6881], ["Be", 0.4777, 0.4892, 0.6065], ["O", 0.6633, 0.6144, 0.8287], ["O", 0.0134, 0.117, 0.6154], ["O", 0.0883, 0.6726, 0.8083], ["O", 0.1723, 0.0756, 0.7573], ["O", 0.2254, 0.5292, 0.9578], ["O", 0.446, 0.9054, 0.7439], ["O", 0.2249, 0.0958, 0.6711], ["O", 0.832, 0.2402, 0.7402], ["Be", 0.2563, 0.1111, 0.7232], ["Be", 0.6664, 0.5734, 0.9344], ["O", 0.6029, 0.239, 0.6867], ["Be", 0.2945, 0.0582, 0.5466], ["Si", 0.6856, 0.4902, 0.656], ["Si", 0.3784, 0.8652, 0.4933], ["O", 0.4592, 0.0027, 0.6561], ["Be", 0.1098, 0.1793, 0.6501], ["O", 0.9203, 0.032, 0.8959], ["Be", 0.5901, 0.6738, 0.4916], ["Si", 0.7747, 0.0384, 0.9006], ["O", 0.7604, 0.4204, 0.859], ["O", 0.6222, 0.1276, 0.4467], ["O", 0.6453, 0.012, 0.7097], ["Be", 0.653, 0.6241, 0.5879], ["Si", 0.4698, 0.9614, 0.6052], ["O", 0.4912, 0.7853, 0.5129], ["Be", 0.3309, 0.8277, 0.7555], ["O", 0.6261, 0.6311, 0.9852], ["O", 0.8813, 0.8686, 0.9843], ["Si", 0.2537, 0.7178, 0.6885], ["O", 0.1704, 0.1213, 0.5418], ["O", 0.8785, 0.8814, 0.4442], ["O", 0.0404, 0.8281, 0.7474], ["O", 0.3402, 0.4196, 0.8913], ["O", 0.5181, 0.6258, 0.7649], ["Be", 0.7672, 0.3661, 0.735], ["O", 0.1596, 0.2667, 0.8987], ["O", 0.0528, 0.9886, 0.8251], ["O", 0.217, 0.2166, 0.4703], ["O", 0.8299, 0.1418, 0.6691], ["O", 0.7472, 0.6455, 0.9022], ["Be", 0.5388, 0.2879, 0.6468], ["O", 0.5337, 0.5627, 0.4712], ["O", 0.6285, 0.8412, 0.7977], ["O", 0.0012, 0.7559, 0.6015], ["O", 0.3838, 0.6913, 0.6688], ["O", 0.9135, 0.6758, 0.5257], ["O", 0.0462, 0.2507, 0.6895], ["O", 0.0266, 0.8021, 0.8768], ["Be", 0.0051, 0.957, 0.868], ["Be", 0.0773, 0.5461, 0.8416], ["Be", 0.425, 0.3275, 0.8429], ["O", 0.2268, 0.4036, 0.6723], ["O", 0.7233, 0.0058, 0.9471], ["O", 0.8029, 0.003, 0.7752], ["O", 0.7175, 0.9573, 0.8613], ["Be", 0.897, 0.792, 0.6889], ["Be", 0.907, 0.8478, 0.7627], ["Si", 0.2866, 0.3469, 0.6293], ["Be", 0.7595, 0.9104, 0.814], ["O", 0.2897, 0.9145, 0.5325], ["O", 0.2935, 0.7797, 0.4655], ["Be", 0.399, 0.0878, 0.8468], ["O", 0.6761, 0.4354, 0.7638], ["O", 0.2014, 0.3534, 0.749], ["O", 0.3762, 0.3851, 0.4457], ["O", 0.0421, 0.0411, 0.4731], ["Si", 0.8055, 0.2791, 0.8628], ["Si", 0.1841, 0.006, 0.8028], ["Be", 0.9251, 0.7703, 0.5598], ["O", 0.4596, 0.3885, 0.7345], ["O", 0.8723, 0.8069, 0.8102], ["Si", 0.1221, 0.7202, 0.9108], ["O", 0.2561, 0.7025, 0.7397], ["Si", 0.0181, 0.637, 0.6338], ["Be", 0.7417, 0.9544, 0.5743], ["O", 0.4016, 0.2528, 0.6437], ["O", 0.3004, 0.9722, 0.9623], ["O", 0.3344, 0.3297, 0.8061], ["O", 0.9465, 0.2837, 0.88], ["Be", 0.9146, 0.4175, 0.5871], ["Be", 0.9095, 0.5232, 0.6923], ["Be", 0.5148, 0.926, 0.7874], ["O", 0.1027, 0.4089, 0.8282], ["O", 0.269, 0.0835, 0.8339], ["Be", 0.4283, 0.7076, 0.6249], ["O", 0.7951, 0.2824, 0.474], ["O", 0.3484, 0.447, 0.6004], ["O", 0.0003, 0.5066, 0.6135], ["Be", 0.9381, 0.5449, 0.5146], ["O", 0.1725, 0.9213, 0.6104], ["O", 0.2201, 0.8694, 0.69], ["O", 0.7985, 0.2119, 0.8191]]}, "definitions": "The barrier for holes is the channel's valence edge less the insulator's, and that for electrons is the insulator's conduction edge less the channel's. By our own rule, the glass's valence edge passes over one filled level for every 20 anions, which in oxides usually puts it 0.2 to 0.7 eV under the highest, and with nitrogen can put it further. Its conduction edge passes over up to as many empty levels that are spread over fewer than ten atoms.", "run_times": ["r²SCAN and HSE06 on the channel's crystal in our DFT code (8 atoms): 26 s on 16 vCPUs (Intel Xeon).", "melt, quench and vibrations of the glass with PET-MAD, 6 runs (143 atoms): 2,353 to 3,556 s each on 4 vCPUs (AMD EPYC).", "r²SCAN relaxation of the glass in our DFT code, 6 runs (143 atoms): 131 to 321 s each on 16 vCPUs (AMD EPYC, Intel Xeon).", "levels of the glass in our DFT code, once with HSE06 and twice with dielectric-dependent PBE0, 6 runs (143 atoms): 154 to 404 s each on 16 vCPUs (AMD EPYC, Intel Xeon).", "melt and quench of the insulator on the channel with PET-MAD, 10 runs (258 atoms): 730 to 1,785 s each on 16 vCPUs (AMD EPYC, Intel Xeon).", "r²SCAN relaxation of the stack in our DFT code, 10 runs (258 atoms): 112 to 504 s each on 16 vCPUs (AMD EPYC, Intel Xeon)."]}